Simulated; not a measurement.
{"formula": "Ti2Ni2AlSb", "space_group": "I-42d", "property": "Mössbauer parameters", "of": {"nucleus": "121Sb"}, "method": {"name": "r²SCAN", "program": "dft", "known_error": "In our tests its isomer shifts missed 16 measured ones by 0.5 mm/s on average, and its quadrupole couplings missed 83 measured ones of various elements, three of them Sb's, by 10% in the median."}, "notes": ["The parameters are for atoms at rest. Velocities are for the γ ray of 37.13 keV. The coupling is eQVzz, for the ground level's tabulated quadrupole moment Q of −543 mb (Stone, IAEA, INDC(NDS)-0833, 2021).", "The isomer shift is against InSb, from the density at the nucleus by a straight line that is fitted to the measured shifts of 16 sites. In our tests that line put InSb itself at +0.47 mm/s, and not at zero. How well it ranks similar crystals hasn't been tested.", "Spin–orbit coupling is left out, which can move the gradients at and beside Sb. In our tests it moved some heavy elements' by next to nothing, and Bi's in Bi₂Se₃ by over half.", "The remaining notes are on the crystal's structure and ground state.", "In an intermetallic compound, boride, carbide or silicide of a transition metal, the gap in r²SCAN can be too wide as well as too narrow."], "structure": {"cell": {"a": 5.797, "c": 11.597}, "sites": [["Ti", "8c", 0, 0, 0.2432], ["Ni", "8d", 0.2422, 0.25, 0.125], ["Al", "4a", 0, 0, 0], ["Sb", "4b", 0, 0, 0.5]], "relaxed_in": "r²SCAN", "starting_structure": "a calculated one from the Open Quantum Materials Database"}, "values": {"sites": {"Sb": {"isomer_shift_mm_per_s": 2.71, "quadrupole_coupling_mm_per_s": -1.09, "Vzz_1e21_V_per_m2": 2.48, "asymmetry": 0, "Vzz_axis": "along c"}}}, "ground_state": {"method": "r²SCAN", "program": "dft", "energy_above_hull_meV_per_atom": 0, "magnetic_order": "none"}, "notes_on_the_results": {"notes": ["By Löwdin's projections, Sb's valence shell holds 1.56 s and 3.87 p electrons, of which the p orbital along the axis of Vzz holds 1.29 electrons, and the two across it 1.29 each on average. These counts move charge from anions to cations, so they compare only between sites with like neighbours, and to about 0.03 electron. In our tests an imbalance of under 0.2 electron followed the gradient poorly. In a few test crystals an s electron was worth about −19 mm/s of shift, and a p electron +1."]}, "run_times": {"this_property": ["r²SCAN single point with electric field gradients (12 atoms, 200 k-points): 21 s on 4 vCPUs (AMD EPYC).", "r²SCAN single point (12 atoms, 200 k-points): 27 s on 4 vCPUs (AMD EPYC).", "Together these used 3.2 vCPU-minutes."]}}